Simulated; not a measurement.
{"formula": "VTe2", "space_group": "P6_3/mmc", "property": "electric field gradients and quadrupole couplings", "method": {"name": "r²SCAN+rVV10", "program": "dft", "known_error": "In our tests on 74 crystals, none a known magnet or with a U, 83 quadrupole couplings lay typically 10% from the measured ones, but small ones can be far off, and in four salts with nearly degenerate d orbitals Fe's Mössbauer splittings were mostly 1.6 to 3 times too large."}, "notes": ["The gradients are for atoms at rest. Vzz is the tensor's principal value of largest size. A coupling is the size of eQVzz/h, for the isotope's tabulated quadrupole moment Q (Stone, IAEA, INDC(NDS)-0833, 2021).", "Spin–orbit coupling is left out, which can move the gradients at and beside Te. In our tests it moved some heavy elements' by next to nothing, and Bi's in Bi₂Se₃ by over half.", "The gradients are those of the magnetic state, whose order, uneven filling of the orbitals or slight distortion can give a site a gradient or an asymmetry that the structure's symmetry forbids. Where it makes a site's atoms differ, the largest is given. An NQR line leaves out the hyperfine field of that order, which would split it.", "The remaining notes are on the crystal's structure and ground state.", "r²SCAN+rVV10 can give a metal moments that are too large, or that the real one lacks, and can choose the wrong order."], "caution": "Some of these results are doubtful; see the notes after them.", "structure": {"cell": {"a": 3.665, "c": 13.235}, "sites": [["V", "2b", 0, 0, 0.25], ["Te", "4f", "1/3", "2/3", 0.1216]], "relaxed_in": "r²SCAN+rVV10", "starting_structure": "a calculated one from the Alexandria database"}, "values": {"sites": {"V": {"Vzz_1e21_V_per_m2": -5.82, "asymmetry": 0.0, "Vzz_axis": "along c", "isotope": "51V", "quadrupole_coupling_size_MHz": 7.32, "highest_NQR_line_MHz": 1.57}, "Te": {"Vzz_1e21_V_per_m2": -8.58, "asymmetry": 0.0}}}, "ground_state": {"method": "r²SCAN+rVV10", "program": "dft", "energy_above_hull_meV_per_atom": 139, "magnetic_order": "antiferromagnetic"}, "notes_on_the_results": {"notes": ["By Löwdin's projections, V's d orbitals hold 3.92 electrons, and dxy + dx²−y² − (dxz + dyz)/2 − dz² is −0.23, with z along the axis of Vzz. These counts move charge from anions to cations, so they compare only between sites with like neighbours, and to about 0.03 electron. A positive imbalance makes Vzz more positive, but uneven p orbitals, which aren't counted, often outweigh it.", "At Te, a coarser mesh of k-points may change the gradient by up to a quarter, or by 0.04 × 10²¹ V/m² where it is small.", "The remaining notes are on the crystal's structure and ground state.", "The crystal lies 139 meV per atom above another structure of this formula, one built by analogy with a form of MnTe₂, in space group Pa-3.", "Another structure of this formula, one from the Materials Project in space group P-3m1, lies 35 meV per atom below the crystal.", "The V ions lie on a symmetry axis and, by a rough count from the net moment, may have their d level partly filled, and no run started from a Jahn–Teller distortion that alternates from ion to ion. So r²SCAN+rVV10 could have missed a gap that needs such a distortion, or an order of the orbitals or charges."]}, "run_times": {"this_property": ["r²SCAN+rVV10 single point with electric field gradients, 2 runs (6 atoms, spin-polarised): 29 s (1,445 k-points) and 43 s (3,388 k-points) on 16 vCPUs (AMD EPYC).", "r²SCAN+rVV10 single point (6 atoms, 784 k-points, spin-polarised): 74 s on 4 vCPUs (AMD EPYC).", "Together these used 24 vCPU-minutes."]}}